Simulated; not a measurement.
{"formula": "Ca3SiO", "space_group": "Imma", "property": "point defect", "of": {"defect": "F on O's site"}, "method": {"name": "r²SCAN supercell at one k-point, searched from several starting structures in PBEsol, corrected for its size, and set against HSE06's band edges", "program": "VASP 6.6.1, with our DFT code for the band edges and the permittivity, and pydefect 0.10.1 for the correction", "known_error": "Twenty donors' levels were 0.15 eV from measured ones on average, but the seven deeper than 0.1 eV were 0.4 off and the worst 1.4; formation energies were 0.5 eV off for Schottky and Frenkel pairs, nearly all in halides, and a like calculation of neutral oxygen vacancies was 0.8 eV off."}, "notes": ["Charges from +1 to −1 were calculated, in a supercell of 60 atoms whose images lie 11.5 Å apart. There, at one mean-value k-point, away from Γ, VASP relaxed eight defect structures with PBEsol, and then, with r²SCAN, the best at each charge that the defect held. A relaxation stops, often at its first step in the second functional, once it is predicted to gain under 4 meV more in the first or 8 meV in the second, and that gain is counted. One that runs out of steps may have up to 50 meV left. The size correction (after Kumagai and Oba) uses a static permittivity of 28 to 32 by axis, from our DFT code's perturbation theory with r²SCAN. That functional gives this crystal a direct gap of only 0.30 eV, so the permittivity is a rough one, from a coarse k-mesh that avoids the points of high symmetry.", "F₂ and O₂ are taken as no richer than at 1000 K and 1 bar, and all else is at 0 K.", "Only the nearest neighbours are listed, so longer bonds may be left out.", "The remaining notes are on the crystal's structure and ground state.", "A measured crystal that otherwise matches it is reported with a distortion to a lower symmetry, which the calculated one lacks."], "caution": "Some of these results are doubtful; see the notes after them.", "values": {"host_band_gap_eV": 0.59, "stable_charges": [1, 0], "transition_levels": [{"charges": "+1/0", "above_valence_band_eV": 0.59, "below_conduction_band_eV": 0.0, "kind": "shallow donor"}], "formation_energy_with_fermi_level_at_valence_band_top_eV": {"+1": 0.25, "0": 0.84}, "formation_energy_with_fermi_level_in_mid_gap_eV": 0.55, "growth_for_these_energies": {"favours_the_defect": "most", "chemical_potentials_from_elements_at_0_K_eV": {"F": -6.37, "O": -6.57}, "in_equilibrium_with": ["elemental Ca", "solid Ca₂Si from the Materials Project", "solid CaF₂ from the Materials Project"]}}, "structure": {"cell": {"a": 6.636, "b": 9.387, "c": 6.659}, "sites": [["Ca", "4e", 0, 0.25, 0.0361], ["Ca", "8g", 0.25, 0.5184, 0.25], ["Si", "4e", 0, 0.25, 0.501], ["O", "4a", 0, 0, 0]], "relaxed_in": "r²SCAN", "starting_structure": "a calculated one from the Materials Project"}, "ground_state": {"method": "r²SCAN", "program": "our DFT code", "energy_above_hull_meV_per_atom": 0, "magnetic_order": "none"}, "notes_on_the_results": {"notes": ["Aligned by the mean electrostatic potential, HSE06's valence-band top lies 0.17 eV below r²SCAN's, and its conduction-band bottom 0.11 eV above r²SCAN's, whose gap is 0.30 eV with the supercell's settings. Unless it is said below, a deep level stays put while those edges move, so its depth changes by that edge's shift.", "The level (+1/0) is shallow: no deeper state of its electron was found by a search that began in PBEsol, and a hydrogen-like model with a calculated band mass of 0.17 free-electron masses binds it by under 0.01 eV.", "At a charge of +1, it has 6 Ca at 2.45 Å, where O had 6 Ca at 2.36 Å.", "At a charge of −1 the extra electrons spread widely from each of the search's usual starting structures that settled in PBEsol, whose conduction band lies too low. So four distorted starting structures were relaxed again at a k-point where that band lies 0.37 eV higher. None gave a settled structure with those electrons localised in the gap. A DX centre isn't ruled out.", "The remaining notes are on the crystal's structure and ground state.", "In r²SCAN, a gap as narrow as this crystal's is often half the real one, or less."]}, "run_times": {"this_property": ["Our DFT code, r²SCAN single point (10 atoms, 48 k-points): 4 s on 4 vCPUs (AMD EPYC).", "Our DFT code, HSE06 single point (10 atoms, 4×4×4 k-mesh): 19 s on 16 vCPUs (AMD EPYC).", "Our DFT code, r²SCAN single point with band energies (10 atoms, 108 k-points, bands at 4 k-points): 10 s on 4 vCPUs (AMD EPYC).", "Our DFT code, r²SCAN DFPT permittivity and Born charges with their ground state (10 atoms, 48 k-points): 64 s on 16 vCPUs (AMD EPYC).", "Our DFT code, r²SCAN DFPT Γ-point phonons with their ground state (10 atoms, 48 k-points): 5.3 min on 16 vCPUs (AMD EPYC).", "pydefect, finite-size charge corrections, 7 runs: 1 to 2 s each on 4 vCPUs (AMD EPYC), summing to 13 s.", "Its runs, timed or not, include those on the perfect crystal, and any on an element, but not those behind its hull of competing phases."]}}